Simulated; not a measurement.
{"formula": "La4Sb2O", "space_group": "I4/mmm", "property": "Bader charges", "method": {"name": "r²SCAN+rVV10, with Bader's analysis of the density", "program": "our DFT code", "known_error": "In our tests on over 100 crystals, our DFT code's and VASP's mean charges of an element differed by 0.01 e in the median, and by about 0.3 e at most, in perchlorates, where our DFT code's match a calculation with all the electrons."}, "notes": ["A Bader charge is not an oxidation state: in a salt it's usually smaller, and in an alloy it also counts how the atoms share the space.", "Our own script averages the atoms' charges, and gives any maximum of the density on a bond between two like atoms of a non-metal or metalloid to those atoms.", "Electrons between the atoms, as in an electride, count as an atom's unless the density has a maximum there.", "The values leave out spin–orbit coupling."], "structure": {"cell": {"a": 4.773, "c": 17.682}, "sites": [["La", "4c", 0, 0.5, 0], ["La", "4e", 0, 0, 0.1757], ["Sb", "4e", 0, 0, 0.3612], ["O", "2a", 0, 0, 0]], "relaxed_in": "r²SCAN+rVV10", "starting_structure": "a calculated one from the Alexandria database"}, "values": {"mean_charges_e": {"La": 1.3, "Sb": -1.89, "O": -1.42}, "mean_basin_volumes_Å3": {"La": 25.3, "Sb": 43.5, "O": 13.0}}, "ground_state": {"method": "r²SCAN+rVV10", "program": "our DFT code", "energy_above_hull_meV_per_atom": 78, "magnetic_order": "none"}, "run_times": {"this_property": ["Our DFT code, r²SCAN+rVV10 single point with Bader charges (7 atoms, 512 k-points): 20 s on 4 vCPUs (AMD EPYC)."]}}